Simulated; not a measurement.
{"formula": "Au2CuGe", "space_group": "P4/mmm", "property": "electric field gradients and quadrupole couplings", "method": {"name": "r²SCAN", "program": "dft", "known_error": "These runs use's own PAW data, which differ from the ground state's."}, "notes": ["The gradients are for atoms at rest. Vzz is the tensor's principal value of largest size. A coupling is the size of eQVzz/h, for the isotope's tabulated quadrupole moment Q (Stone, IAEA, INDC(NDS)-0833, 2021).", "Spin–orbit coupling is left out, which can move the gradients at and beside Au. In our tests it moved some heavy elements' by next to nothing, and Bi's in Bi₂Se₃ by over half."], "caution": "Some of these results are doubtful; see the notes after them.", "structure": {"cell": {"a": 3.391, "c": 5.649}, "sites": [["Au", "2g", 0, 0, 0.2406], ["Cu", "1c", 0.5, 0.5, 0], ["Ge", "1d", 0.5, 0.5, 0.5]], "relaxed_in": "r²SCAN", "starting_structure": "a calculated one from the Alexandria database"}, "values": {"sites": {"Au": {"Vzz_1e21_V_per_m2": -16.1, "asymmetry": 0.0, "Vzz_axis": "along c (towards a neighbouring Au)", "isotope": "197Au", "quadrupole_coupling_size_MHz": 213, "highest_NQR_line_MHz": 106}, "Cu": {"Vzz_1e21_V_per_m2": 1.98, "asymmetry": 0.0, "isotope": "63Cu", "quadrupole_coupling_size_MHz": 10.6, "highest_NQR_line_MHz": 5.28}, "Ge": {"Vzz_1e21_V_per_m2": -4.88, "asymmetry": 0.0, "isotope": "73Ge", "quadrupole_coupling_size_MHz": 23.1, "highest_NQR_line_MHz": 3.85}}}, "ground_state": {"method": "r²SCAN", "program": "dft", "energy_above_hull_meV_per_atom": 137, "magnetic_order": "none"}, "notes_on_the_results": {"notes": ["By Löwdin's projections in the DFT code, Au's d orbitals hold 9.67 electrons, and dxy + dx²−y² − (dxz + dyz)/2 − dz² is +0.01, with z along the axis of Vzz. These counts move charge from anions to cations, so they compare only between sites with like neighbours, and to about 0.03 electron. A positive imbalance makes Vzz more positive, but uneven p orbitals, which aren't counted, often outweigh it.", "The gradient at Au is less sure than the known error says. Those of linear gold(I) were 11 to 38% too small, and those of square-planar gold(III) up to 1.9 mm/s off, most of all where the measured one is near zero.", "At Cu and Ge, a coarser mesh of k-points may change the gradient by up to a quarter, or by 0.04 × 10²¹ V/m² where it is small."]}, "run_times": {"this_property": ["r²SCAN single point with electric field gradients (4 atoms, 14,812 k-points): 85 s on 4 vCPUs (Intel Xeon).", "r²SCAN single point with electric field gradients on a coarser k-mesh as a check (4 atoms, 5,780 k-points): 63 s on 4 vCPUs (Intel Xeon).", "r²SCAN single point (4 atoms, 3,136 k-points): 22 s on 4 vCPUs (AMD EPYC).", "Together these used 11 vCPU-minutes."]}}